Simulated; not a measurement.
{"material": "amorphous Hf₁O₁.₇₁N₀.₁₉ on monolayer MoSe₂", "family": "amorphous insulators on monolayer channels", "design": {"channel": "MoSe2", "host": "Hf", "guest": null, "share": 0.3, "nitrogen": 0.1}, "what": "one periodic stack of amorphous Hf₁O₁.₇₁N₀.₁₉ and monolayer MoSe₂, with two interfaces", "formula": "Hf41Mo12H8N8O74Se24", "method": "A stack is periodic, with one perfect trigonal prismatic sheet of 12 formula units between the two faces of a film of the insulator. The film was melted and quenched alone by the learned potential PET-MAD, with every mass set to 25 u, and four hydrogens on each face, which extra anions balance (two H₂O in an oxide). Restraints kept it within 21 Å, the anions apart, and each hydrogen on an anion near its face. That potential, with D3's dispersion, laid the sheet on the film and set the stack's height. Then r²SCAN+rVV10 relaxed its atoms for up to about eight steps at Γ, and r²SCAN at one other k-point lined up the sheet and the film's middle by the potentials at their atoms. The insulator's edges are medians over 6 cells of the glass alone, which PET-MAD quenched and r²SCAN relaxed. They are from PBE0 with 1/ε∞ of exact exchange, in one snapshot of PET-MAD's zero-point and 300 K vibrations. The sheet is cut from the 2H crystal, as r²SCAN+rVV10 relaxes that. Its edges are the free sheet's in HSE06, each moved as spin–orbit coupling moves r²SCAN's. The code is our DFT code, but for the crystal, the spin–orbit shifts and the glass's ε∞, which are VASP's.", "check_against_measurements": {"summary": "This method failed its check, against 20 barriers for holes by photoemission on MoS₂ and WS₂ of one or more layers. A change of insulator was 1.31 eV off (root mean square), where 0.5 was allowed and predicting no change gives 1.28. The values were 1.0 eV off, and the worst, one each of TiO₂ and ZnO, 2.5 eV. Three changes of channel on silica were 0.95 eV off, against 0.57. Six conduction edges by internal photoemission were from 0.4 eV too low to 1.4 eV too high. These figures are from before hydrogen was tethered to the anions in the melt. The channel's gap, which the barrier for electrons subtracts, is unchecked, as are the density, the permittivity and the bonds.", "properties": {}}, "caveats": ["The barriers rest on the dipoles of the film's faces, which the potential and the assumed amount of hydrogen set, and the standard errors leave that out. The potential feels no long-range field, and nothing keeps a film unpolarised. So a stack's barriers are for the film's middle, between faces whose own can differ by 2 eV. An insulator that is grown on a sheet may meet it quite differently, and its screening of the sheet's gap isn't included.", "A stack has a gap if r²SCAN gives it over 0.3 eV at its one k-point. The others are averaged in, and the mean is unsound if they are the majority.", "By our own rule, a cell is partly crystallised if its cations' strongest Bragg peak is over half a perfect crystal's. Glassy ones have 0.15 to 0.4 of it, and some lie between.", "The hybrid's gaps of these glasses can miss those of real films by about 2 eV either way. Silica's is 9.9 eV against a measured 8.9 (Afanas'ev and Stesmans, 2000).", "The quick quench leaves defects in some films, such as molecules of water, or silicon with under four anions."], "this_stack": {"electron_barrier_ev": 1.957, "hole_barrier_ev": 1.539, "r2scan_gap_at_one_k_point_ev": 2.003}, "mean_of_all_stacks": {"electron_barrier_ev": 1.956, "hole_barrier_ev": 1.54, "percent_with_a_gap": 100.0}, "partly_crystallised": false, "strongest_bragg_peak_of_the_cations": 0.275, "closest_pair_across_without_hydrogen": {"atoms": "Se–O", "angstrom": 2.99}, "hydrogens_on_no_anion": 0, "oxygens_with_two_or_more_hydrogens": 0, "quench_ps": 13.8, "structure_from_learned_potential": {"lattice_angstrom": [[11.46, 0.0, 0.0], [-5.73, 9.924, 0.0], [0.0, 0.0, 23.566]], "sites_fractional": [["Mo", 0.1735, 0.663, 0.0755], ["Se", 0.8397, 0.3294, 0.0054], ["Se", 0.8407, 0.3308, 0.1458], ["Mo", 0.3396, 0.9963, 0.077], ["Se", 0.0069, 0.6642, 0.0058], ["Se", 0.0065, 0.6626, 0.1461], ["Mo", 0.1716, 0.1624, 0.0751], ["Se", 0.8427, 0.8334, 0.0062], ["Se", 0.8382, 0.8287, 0.1454], ["Mo", 0.339, 0.4961, 0.0726], ["Se", 0.0054, 0.1627, 0.0047], ["Se", 0.0069, 0.1643, 0.1459], ["Mo", 0.5065, 0.8301, 0.0748], ["Se", 0.171, 0.4966, 0.0038], ["Se", 0.175, 0.4962, 0.1446], ["Mo", 0.5075, 0.3299, 0.0741], ["Se", 0.175, 0.9972, 0.0068], ["Se", 0.1729, 0.9977, 0.1467], ["Mo", 0.6734, 0.6629, 0.0738], ["Se", 0.3389, 0.3276, 0.0035], ["Se", 0.3406, 0.3302, 0.1423], ["Mo", 0.8401, 0.9982, 0.0759], ["Se", 0.5076, 0.6651, 0.0032], ["Se", 0.5054, 0.6603, 0.1422], ["Mo", 0.6733, 0.1631, 0.076], ["Se", 0.3391, 0.8305, 0.0055], ["Se", 0.3404, 0.8282, 0.1462], ["Mo", 0.8399, 0.4965, 0.0753], ["Se", 0.505, 0.16, 0.0062], ["Se", 0.5073, 0.1658, 0.146], ["Mo", 0.0079, 0.8308, 0.0762], ["Se", 0.6743, 0.4964, 0.0038], ["Se", 0.6724, 0.497, 0.1448], ["Mo", 0.0069, 0.3296, 0.0751], ["Se", 0.674, 0.9979, 0.0051], ["Se", 0.6715, 0.9952, 0.1462], ["O", 0.4513, 0.0195, 0.7636], ["O", 0.6503, 0.0617, 0.3227], ["O", 0.4406, 0.8409, 0.6834], ["O", 0.7021, 0.0117, 0.6426], ["Hf", 0.2126, 0.3692, 0.7031], ["O", 0.8973, 0.7974, 0.7799], ["O", 0.8041, 0.9843, 0.8613], ["O", 0.671, 0.5798, 0.4715], ["Hf", 0.9498, 0.5978, 0.3504], ["Hf", 0.76, 0.4188, 0.6923], ["Hf", 0.4281, 0.2807, 0.6428], ["O", 0.0135, 0.2774, 0.6746], ["Hf", 0.21, 0.1553, 0.7876], ["Hf", 0.3817, 0.0015, 0.506], ["N", 0.8143, 0.2252, 0.5504], ["O", 0.4848, 0.3167, 0.4407], ["O", 0.1509, 0.4361, 0.553], ["O", 0.2717, 0.4065, 0.3745], ["O", 0.4109, 0.6831, 0.557], ["O", 0.3616, 0.4884, 0.7619], ["O", 0.1987, 0.5818, 0.4401], ["O", 0.0911, 0.7002, 0.8222], ["O", 0.4055, 0.265, 0.8225], ["O", 0.8579, 0.8604, 0.6641], ["O", 0.5022, 0.6954, 0.2632], ["Hf", 0.8676, 0.6113, 0.489], ["Hf", 0.9238, 0.1377, 0.4967], ["O", 0.774, 0.4824, 0.3077], ["O", 0.7355, 0.0899, 0.4509], ["O", 0.7619, 0.7371, 0.8739], ["O", 0.8724, 0.7413, 0.3416], ["Hf", 0.2233, 0.2938, 0.5452], ["Hf", 0.5436, 0.8266, 0.613], ["N", 0.3804, 0.9011, 0.319], ["O", 0.3718, 0.0054, 0.8674], ["O", 0.5555, 0.6957, 0.6692], ["Hf", 0.644, 0.1578, 0.5978], ["O", 0.8902, 0.9902, 0.4326], ["Hf", 0.9827, 0.3364, 0.5991], ["O", 0.1963, 0.0749, 0.3817], ["Hf", 0.4336, 0.5566, 0.3231], ["Hf", 0.5513, 0.3712, 0.5212], ["O", 0.3395, 0.408, 0.2683], ["O", 0.0275, 0.6088, 0.5281], ["Hf", 0.7473, 0.8465, 0.8022], ["Hf", 0.7897, 0.0613, 0.3758], ["Hf", 0.3, 0.8917, 0.652], ["O", 0.8548, 0.6769, 0.5711], ["Hf", 0.9212, 0.0612, 0.6647], ["O", 0.6171, 0.3198, 0.6146], ["O", 0.9099, 0.4619, 0.7551], ["O", 0.3811, 0.4409, 0.499], ["O", 0.3691, 0.2329, 0.5585], ["O", 0.6545, 0.2421, 0.3941], ["Hf", 0.0772, 0.9838, 0.4448], ["O", 0.4039, 0.0068, 0.4215], ["O", 0.953, 0.3195, 0.8541], ["Hf", 0.5145, 0.4451, 0.7673], ["N", 0.0056, 0.1553, 0.5769], ["O", 0.9304, 0.4686, 0.6373], ["O", 0.9694, 0.218, 0.3448], ["Hf", 0.4439, 0.6865, 0.7408], ["O", 0.1187, 0.2667, 0.7732], ["O", 0.7016, 0.8704, 0.3487], ["Hf", 0.6569, 0.0425, 0.7334], ["O", 0.2004, 0.9757, 0.5018], ["O", 0.847, 0.5314, 0.8739], ["O", 0.5989, 0.4693, 0.6882], ["Hf", 0.5236, 0.8518, 0.306], ["O", 0.6737, 0.7807, 0.5726], ["Hf", 0.222, 0.6338, 0.5248], ["O", 0.8637, 0.6362, 0.6779], ["O", 0.4735, 0.9652, 0.5817], ["O", 0.1757, 0.9679, 0.7765], ["O", 0.06, 0.5082, 0.3345], ["O", 0.3047, 0.7078, 0.7899], ["O", 0.381, 0.0917, 0.6538], ["O", 0.0606, 0.8777, 0.8978], ["Hf", 0.9441, 0.1522, 0.8247], ["O", 0.7048, 0.2176, 0.6835], ["Hf", 0.7395, 0.7532, 0.4079], ["O", 0.2159, 0.7333, 0.5975], ["O", 0.5823, 0.8616, 0.7776], ["N", 0.4569, 0.2585, 0.3324], ["Hf", 0.1146, 0.5992, 0.7501], ["N", 0.8463, 0.4912, 0.418], ["Hf", 0.2727, 0.8683, 0.7997], ["N", 0.8364, 0.0441, 0.7484], ["Hf", 0.2937, 0.791, 0.3952], ["O", 0.407, 0.7029, 0.363], ["O", 0.6022, 0.7638, 0.4531], ["O", 0.0843, 0.106, 0.8517], ["Hf", 0.3058, 0.2632, 0.4073], ["O", 0.9136, 0.7877, 0.451], ["N", 0.1606, 0.7743, 0.7156], ["O", 0.6012, 0.6455, 0.7799], ["Hf", 0.7655, 0.2893, 0.4668], ["O", 0.7463, 0.4203, 0.5195], ["O", 0.1122, 0.7585, 0.3876], ["Hf", 0.4896, 0.0942, 0.3492], ["O", 0.5727, 0.517, 0.5785], ["Hf", 0.0069, 0.6691, 0.6102], ["O", 0.9591, 0.3095, 0.4516], ["O", 0.3312, 0.8137, 0.4839], ["O", 0.6989, 0.1707, 0.8008], ["O", 0.0829, 0.0667, 0.7044], ["O", 0.2883, 0.348, 0.6286], ["O", 0.5633, 0.1802, 0.5149], ["Hf", 0.1025, 0.4174, 0.3928], ["O", 0.5959, 0.5708, 0.3619], ["Hf", 0.9352, 0.7229, 0.8525], ["N", 0.136, 0.1886, 0.4694], ["Hf", 0.5386, 0.6339, 0.5153], ["O", 0.6481, 0.2696, 0.8872], ["O", 0.2239, 0.5493, 0.6985], ["Hf", 0.0247, 0.8658, 0.7096], ["O", 0.3489, 0.283, 0.7215], ["Hf", 0.7137, 0.667, 0.6331], ["Hf", 0.5216, 0.1742, 0.8193], ["Hf", 0.6448, 0.4138, 0.3691], ["O", 0.1051, 0.8696, 0.6307], ["Hf", 0.8242, 0.3735, 0.8322], ["O", 0.6475, 0.3625, 0.7748], ["H", 0.988, 0.2271, 0.3046], ["H", 0.823, 0.7187, 0.3063], ["H", 0.3534, 0.4239, 0.2282], ["H", 0.4222, 0.2685, 0.2938], ["H", 0.6392, 0.331, 0.9125], ["H", 0.0665, 0.9638, 0.8868], ["H", 0.7717, 0.7882, 0.9081], ["H", 0.3289, 0.0057, 0.9026]]}, "structure_after_r2scan": {"lattice_angstrom": [[11.46, 0.0, 0.0], [-5.73, 9.924, 0.0], [0.0, 0.0, 23.566]], "sites_fractional": [["Mo", 0.192, 0.6234, 0.0813], ["Se", 0.8586, 0.2895, 0.0107], ["Se", 0.8597, 0.2905, 0.1521], ["Mo", 0.3594, 0.9567, 0.0825], ["Se", 0.0258, 0.624, 0.0106], ["Se", 0.0256, 0.6231, 0.1521], ["Mo", 0.1918, 0.1225, 0.0818], ["Se", 0.8594, 0.7905, 0.012], ["Se", 0.859, 0.7893, 0.1525], ["Mo", 0.3589, 0.4562, 0.0812], ["Se", 0.0249, 0.1221, 0.0109], ["Se", 0.0258, 0.1238, 0.1524], ["Mo", 0.5254, 0.7897, 0.0819], ["Se", 0.1921, 0.4565, 0.0106], ["Se", 0.1914, 0.4566, 0.1516], ["Mo", 0.5261, 0.2895, 0.0817], ["Se", 0.1946, 0.9573, 0.0119], ["Se", 0.1923, 0.9565, 0.1529], ["Mo", 0.6922, 0.6226, 0.0815], ["Se", 0.3588, 0.2889, 0.0109], ["Se", 0.3591, 0.2884, 0.1516], ["Mo", 0.8588, 0.9568, 0.0823], ["Se", 0.5258, 0.6235, 0.0108], ["Se", 0.5267, 0.6231, 0.1514], ["Mo", 0.6928, 0.1233, 0.0819], ["Se", 0.3593, 0.7906, 0.0111], ["Se", 0.3584, 0.7894, 0.1524], ["Mo", 0.8592, 0.4567, 0.0814], ["Se", 0.5255, 0.122, 0.0117], ["Se", 0.5265, 0.1237, 0.1529], ["Mo", 0.0266, 0.7903, 0.0818], ["Se", 0.6921, 0.4563, 0.011], ["Se", 0.6925, 0.4564, 0.1523], ["Mo", 0.0254, 0.2895, 0.0812], ["Se", 0.6923, 0.9564, 0.0114], ["Se", 0.6912, 0.9562, 0.1529], ["O", 0.4442, 0.0189, 0.7631], ["O", 0.6332, 0.0977, 0.326], ["O", 0.4354, 0.8417, 0.6827], ["O", 0.6964, 0.0085, 0.6389], ["Hf", 0.2051, 0.3719, 0.6998], ["O", 0.8901, 0.7961, 0.7787], ["O", 0.7979, 0.9909, 0.8579], ["O", 0.6372, 0.5316, 0.4586], ["Hf", 0.965, 0.6309, 0.3507], ["Hf", 0.7501, 0.4169, 0.6896], ["Hf", 0.418, 0.278, 0.6417], ["O", 0.0063, 0.2744, 0.67], ["Hf", 0.2003, 0.156, 0.7849], ["Hf", 0.3593, 0.0393, 0.5032], ["N", 0.8103, 0.2275, 0.5474], ["O", 0.4122, 0.2252, 0.4525], ["O", 0.1484, 0.4436, 0.5505], ["O", 0.2827, 0.4451, 0.3741], ["O", 0.4067, 0.6879, 0.5478], ["O", 0.355, 0.4909, 0.7586], ["O", 0.2057, 0.6098, 0.4401], ["O", 0.0836, 0.7031, 0.8229], ["O", 0.3971, 0.2652, 0.8196], ["O", 0.8471, 0.8575, 0.6635], ["O", 0.4737, 0.7252, 0.262], ["Hf", 0.8523, 0.6178, 0.4884], ["Hf", 0.9306, 0.1485, 0.4866], ["O", 0.7902, 0.5346, 0.31], ["O", 0.7423, 0.1116, 0.4419], ["O", 0.7565, 0.7467, 0.8736], ["O", 0.9121, 0.8085, 0.3424], ["Hf", 0.2104, 0.2881, 0.5436], ["Hf", 0.5334, 0.8262, 0.6098], ["N", 0.3639, 0.9338, 0.3251], ["O", 0.3629, 0.0089, 0.8666], ["O", 0.5416, 0.6927, 0.6659], ["Hf", 0.6385, 0.1551, 0.5953], ["O", 0.8938, 0.009, 0.4162], ["Hf", 0.9784, 0.3391, 0.5952], ["O", 0.1996, 0.1034, 0.3707], ["Hf", 0.4362, 0.5907, 0.3221], ["Hf", 0.5392, 0.3607, 0.5171], ["O", 0.3609, 0.4399, 0.2672], ["O", 0.0161, 0.617, 0.526], ["Hf", 0.742, 0.8506, 0.7996], ["Hf", 0.7909, 0.0991, 0.3648], ["Hf", 0.2935, 0.8912, 0.6505], ["O", 0.843, 0.6816, 0.5701], ["Hf", 0.9121, 0.0592, 0.6617], ["O", 0.6064, 0.3158, 0.6145], ["O", 0.9011, 0.4654, 0.7529], ["O", 0.3819, 0.4281, 0.4921], ["O", 0.3521, 0.2171, 0.5588], ["O", 0.6471, 0.2796, 0.4012], ["Hf", 0.0636, 0.9533, 0.4166], ["O", 0.4259, 0.0119, 0.4283], ["O", 0.9477, 0.3284, 0.8504], ["Hf", 0.5064, 0.4468, 0.765], ["N", 0.0052, 0.1608, 0.5702], ["O", 0.9194, 0.4657, 0.634], ["O", 0.9708, 0.2633, 0.3368], ["Hf", 0.438, 0.6896, 0.7397], ["O", 0.1096, 0.2682, 0.7693], ["O", 0.6979, 0.9093, 0.3384], ["Hf", 0.6482, 0.0433, 0.7316], ["O", 0.171, 0.9934, 0.4844], ["O", 0.8337, 0.534, 0.8714], ["O", 0.5891, 0.471, 0.6856], ["Hf", 0.5052, 0.8863, 0.3054], ["O", 0.66, 0.7746, 0.57], ["Hf", 0.214, 0.6476, 0.5254], ["O", 0.8532, 0.6333, 0.6756], ["O", 0.4628, 0.9659, 0.5838], ["O", 0.1645, 0.9677, 0.7773], ["O", 0.0866, 0.5572, 0.3365], ["O", 0.2977, 0.7092, 0.7891], ["O", 0.3649, 0.0894, 0.6562], ["O", 0.048, 0.8789, 0.9012], ["Hf", 0.9372, 0.1588, 0.8216], ["O", 0.6996, 0.216, 0.6814], ["Hf", 0.7403, 0.7983, 0.396], ["O", 0.2009, 0.7193, 0.6024], ["O", 0.5766, 0.8635, 0.7767], ["N", 0.4682, 0.3113, 0.3421], ["Hf", 0.1073, 0.6017, 0.7504], ["N", 0.8642, 0.5183, 0.4166], ["Hf", 0.2654, 0.8697, 0.7988], ["N", 0.8291, 0.0445, 0.7453], ["Hf", 0.2949, 0.8152, 0.4021], ["O", 0.4176, 0.7457, 0.3667], ["O", 0.6051, 0.7625, 0.4519], ["O", 0.0754, 0.1103, 0.849], ["Hf", 0.2943, 0.28, 0.4102], ["O", 0.877, 0.7859, 0.4489], ["N", 0.1564, 0.7789, 0.7166], ["O", 0.5952, 0.6471, 0.778], ["Hf", 0.7707, 0.3049, 0.4675], ["O", 0.7413, 0.4276, 0.5192], ["O", 0.1121, 0.8037, 0.3941], ["Hf", 0.4754, 0.1291, 0.3595], ["O", 0.5663, 0.5139, 0.5731], ["Hf", 0.9943, 0.6668, 0.6085], ["O", 0.9602, 0.3328, 0.4492], ["O", 0.2886, 0.8351, 0.4924], ["O", 0.6919, 0.1733, 0.7984], ["O", 0.0738, 0.0651, 0.7023], ["O", 0.2853, 0.3539, 0.6253], ["O", 0.5623, 0.1844, 0.5181], ["Hf", 0.1095, 0.4436, 0.3933], ["O", 0.6118, 0.6189, 0.3528], ["Hf", 0.9276, 0.7266, 0.8524], ["N", 0.1276, 0.2266, 0.461], ["Hf", 0.5299, 0.6272, 0.512], ["O", 0.6397, 0.2717, 0.8857], ["O", 0.2116, 0.5494, 0.6977], ["Hf", 0.0181, 0.8662, 0.7088], ["O", 0.339, 0.2849, 0.7195], ["Hf", 0.7016, 0.6648, 0.6318], ["Hf", 0.513, 0.1748, 0.8181], ["Hf", 0.6618, 0.4623, 0.3723], ["O", 0.0976, 0.8677, 0.6294], ["Hf", 0.8145, 0.3771, 0.8295], ["O", 0.6381, 0.3621, 0.7717], ["H", 0.9925, 0.2863, 0.2972], ["H", 0.9023, 0.826, 0.303], ["H", 0.371, 0.4599, 0.2272], ["H", 0.4346, 0.3247, 0.3037], ["H", 0.6343, 0.3356, 0.9108], ["H", 0.0555, 0.9655, 0.8901], ["H", 0.7693, 0.8056, 0.9053], ["H", 0.3136, 0.0138, 0.899]]}, "definitions": "The barrier for holes is the channel's valence edge less the insulator's, and that for electrons is the insulator's conduction edge less the channel's. By our own rule, the glass's valence edge passes over one filled level for every 20 anions, which in oxides usually puts it 0.2 to 0.7 eV under the highest, and with nitrogen can put it further. Its conduction edge passes over up to as many empty levels that are spread over fewer than ten atoms.", "run_times": ["r²SCAN and HSE06 on the channel in our DFT code, 2 runs (3 to 12 atoms): 10 to 58 s each on 16 vCPUs (AMD EPYC).", "melt, quench and vibrations of the glass with PET-MAD, 6 runs (99 atoms): 1,754 to 2,446 s each on 4 vCPUs (AMD EPYC).", "r²SCAN relaxation of the glass in our DFT code, 6 runs (99 atoms): 129 to 827 s each on 16 vCPUs (AMD EPYC, Intel Xeon).", "levels of the glass in our DFT code, once with HSE06 and twice with dielectric-dependent PBE0, 6 runs (99 atoms): 423 to 873 s each on 16 vCPUs (AMD EPYC, Intel Xeon).", "melt and quench of the film with PET-MAD, 16 runs (131 atoms): 1,026 to 1,591 s each on 4 vCPUs (AMD EPYC, Intel Xeon).", "relaxation of the sheet on the film with PET-MAD and D3, 16 runs (167 atoms): 233 to 711 s each on 4 vCPUs (AMD EPYC, Intel Xeon).", "r²SCAN+rVV10 relaxation of the stack in our DFT code, 16 runs (167 atoms): 104 to 283 s each on 16 vCPUs (AMD EPYC, Intel Xeon)."]}